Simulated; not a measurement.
{"formula": "La2Pd3Zn5", "space_group": "Ibam", "property": "relaxed structure and formation energy", "method": {"name": "r²SCAN", "program": "dft", "known_error": "On alloys and other crystals with few anions or none in our tests, it missed measured formation enthalpies by 0.05 eV per atom and volumes by 1.5% on average. Its competing phases and elements may have used any of our builds. Put on one zero, their energies agreed within 0.13 meV per atom in nine of ten, but about one magnetic run in fifty ended in another state."}, "notes": ["A learned potential took the relaxation's first steps, and DFT finished it. No distortion of lower symmetry was looked for, except any that an order of spins or orbitals brings, so the crystal may be unstable against one.", "The hull is built from a list of measured and predicted phases of these elements, in the same method. Most of those were relaxed by a learned potential and then loosely by DFT, which in a few left the potential's cell as it was.", "In our tests the cohesive energies of 22 transition metals missed by 0.4 eV per atom on average, and a compound carries its elements' errors in proportion.", "The states at the Fermi level are averaged over about 0.1 eV.", "A label such as Pd1 counts that element's sites, in the structure's order.", "The formation energy is relative to double hcp La, fcc Pd (ferromagnetic in r²SCAN, unlike the real metal; the moments lower that metal by about 10 meV per Pd atom) and hcp Zn.", "Our list of phases has no other structure of this formula, so none was compared."], "structure": {"cell": {"a": 10.512, "b": 12.106, "c": 6.072}, "sites": [["La", "8j", 0.2285, 0.1253, 0], ["Pd", "4a", 0, 0, 0.25], ["Pd", "8j", 0.1532, 0.3882, 0], ["Zn", "4b", 0.5, 0, 0.25], ["Zn", "8g", 0, 0.2804, 0.25], ["Zn", "8j", 0.1079, 0.8592, 0]], "relaxed_in": "r²SCAN", "before_relaxation": {"source": "a calculated one from the Alexandria database", "space_group": "Ibam", "cell": {"a": 10.736, "b": 12.17, "c": 6.052}, "sites": [["La", "8j", 0.2269, 0.126, 0], ["Pd", "4a", 0, 0, 0.25], ["Pd", "8j", 0.1573, 0.3896, 0], ["Zn", "4b", 0.5, 0, 0.25], ["Zn", "8g", 0, 0.2826, 0.25], ["Zn", "8j", 0.1081, 0.8582, 0]]}}, "values": {"formation_energy_eV_per_atom": -0.599, "energy_above_hull_meV_per_atom": 32, "cohesive_energy_eV_per_atom": 3.35, "band_gap_eV": 0.0, "states_at_fermi_level_per_eV_per_atom": 0.48, "unenhanced_sommerfeld_coefficient_mJ_per_K2_per_mol_of_atoms": 1.12, "density_g_per_cm3": 7.94, "volume_Å3_per_atom": 19.32, "magnetic_order": "none", "dimensions_of_bonding": 3, "is_polar": false, "nearest_neighbours_Å": {"Pd–Zn": 2.54, "Zn–Zn": 2.54, "La–Pd": 3.13}, "neighbours": {"La": "6 Pd (1 at 3.13, 2 at 3.22 and 3 at 3.28 Å) and 11 Zn at 3.30 to 3.57 Å", "Pd1": "4 Zn at 2.55 Å, 2 Pd at 3.04 Å and 4 La at 3.22 Å", "Pd2": "5 Zn (1 at 2.54, 2 at 2.57 and 2 at 2.59 Å) and 4 La (1 at 3.13 and 3 at 3.28 Å)", "Zn1": "4 Pd at 2.59 Å, 4 Zn (2 at 2.66 and 2 at 3.04 Å) and 4 La at 3.57 Å", "Zn2": "5 Zn (2 at 2.54, 1 at 2.66 and 2 at 3.04 Å), 2 Pd at 2.57 Å and 4 La (2 at 3.41 and 2 at 3.43 Å) [1 more Pd at 3.39 Å]", "Zn3": "3 Pd (1 at 2.54 and 2 at 2.55 Å), 2 Zn at 2.54 Å and 5 La at 3.30 to 3.54 Å"}, "lowest_mixture_of_other_formulas": [{"formula": "LaPd2Zn3", "space_group": "P6/mmm", "share_of_atoms": 0.6, "formation_energy_eV_per_atom": -0.64, "structure_is_by_analogy": true}, {"formula": "LaPdZn2", "space_group": "Cmcm", "share_of_atoms": 0.4, "formation_energy_eV_per_atom": -0.618, "structure_is_by_analogy": true}], "energy_above_that_mixture_meV_per_atom": 32}, "notes_on_the_results": {"notes": ["No lower state came from starting with parallel or opposed spins."]}, "run_times": {"relaxation_and_ground_state": ["The learned potential PET-MAD, first guess at the structure, which DFT may not use (20 atoms): 14 s on 4 vCPUs (AMD EPYC).", "r²SCAN single point, 2 runs (20 atoms): 52 s (32 k-points, spin-polarised) and 59 s (96 k-points, light settings) on 4 vCPUs (Intel Xeon).", "r²SCAN single point, 9 runs: from 17 s (20 atoms, 96 k-points, spin-polarised, light settings) to 95 s (40 atoms, 48 k-points, spin-polarised, light settings) on 16 vCPUs, summing to 5.8 min.", "r²SCAN relaxation (20 atoms, 135 k-points, 5 steps): 48 s on 16 vCPUs (Intel Xeon).", "r²SCAN single point with band energies (20 atoms, 144 k-points, bands at 122 k-points): 40 s on 16 vCPUs (Intel Xeon).", "Together these used 2.1 vCPU-hours."]}}